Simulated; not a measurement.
{"formula": "Ca4AcO(BO3)3", "space_group": "Cm", "property": "relaxed structure and formation energy", "method": {"name": "r²SCAN", "program": "dft", "known_error": "On oxides and halides in our tests, it missed measured formation enthalpies by 0.07 eV per atom and volumes by 1% on average."}, "notes": ["A learned potential took the relaxation's first steps, and DFT finished it. No distortion of lower symmetry was looked for, except any that an order of spins or orbitals brings, so the crystal may be unstable against one.", "The values with spin–orbit coupling rest on a further run, with no atom moved. All the others leave it out.", "The hull is built from a list of measured and predicted phases of these elements, in the same method. Most of those were relaxed by a learned potential and then loosely by DFT, which in a few left the potential's cell as it was.", "A label such as Ca1 counts that element's sites, in the structure's order.", "The formation energy is relative to fcc Ca, fcc Ac, α-rhombohedral B and O₂ molecules.", "Our list of phases has no other structure of this formula, so none was compared.", "Actinium has no stable isotope, so this crystal is radioactive.", "The gap in r²SCAN is typically 20 to 30% too narrow, by our tests."], "structure": {"cell": {"a": 8.229, "b": 16.082, "c": 3.671, "beta": 101.29}, "sites": [["Ca", "4b", 0, 0.1152, 0], ["Ca", "4b", 0.1326, 0.3196, 0.3424], ["Ac", "2a", 0.3515, 0, 0.6611], ["B", "2a", 0.7469, 0, 0.3784], ["B", "4b", 0.3139, 0.1973, 0.7586], ["O", "2a", 0.1624, 0, 0.0748], ["O", "2a", 0.5757, 0, 0.2784], ["O", "4b", 0.165, 0.1679, 0.5586], ["O", "4b", 0.3176, 0.2722, 0.9404], ["O", "4b", 0.3299, 0.4251, 0.4276], ["O", "4b", 0.4582, 0.152, 0.7697]], "relaxed_in": "r²SCAN", "before_relaxation": {"source": "a guess, made by putting other elements into another crystal's structure, and relaxing or resizing it with learned potentials", "space_group": "Cm", "cell": {"a": 8.184, "b": 16.155, "c": 3.657, "beta": 101.37}, "sites": [["Ca", "4b", 0, 0.1156, 0], ["Ca", "4b", 0.1334, 0.3185, 0.3437], ["Ac", "2a", 0.3529, 0, 0.6543], ["B", "2a", 0.7472, 0, 0.3765], ["B", "4b", 0.316, 0.1965, 0.7598], ["O", "2a", 0.1633, 0, 0.0691], ["O", "2a", 0.5752, 0, 0.2731], ["O", "4b", 0.1665, 0.1674, 0.5584], ["O", "4b", 0.3204, 0.2712, 0.9409], ["O", "4b", 0.3303, 0.4253, 0.428], ["O", "4b", 0.46, 0.1508, 0.7726]]}}, "values": {"formation_energy_eV_per_atom": -3.198, "energy_above_hull_meV_per_atom": 22, "cohesive_energy_eV_per_atom": 6.47, "band_gap_eV": 4.74, "gap_is_direct": true, "least_direct_gap_eV": 4.74, "density_g_per_cm3": 4.04, "volume_Å3_per_atom": 13.23, "magnetic_order": "none", "formation_energy_with_spin_orbit_eV_per_atom": -3.198, "band_gap_with_spin_orbit_eV": 4.74, "least_direct_gap_with_spin_orbit_eV": 4.74, "dimensions_of_bonding": 3, "is_polar": true, "nearest_neighbours_Å": {"B–O": 1.37, "Ca–O": 2.27, "Ac–O": 2.38}, "neighbours": {"Ca1": "6 O at 2.27 to 2.46 Å [CaO₆ octahedron, angles 79 to 101°]", "Ca2": "8 O (6 at 2.33 to 2.56 and 2 at 2.94 to 3.10 Å)", "Ac": "8 O (6 at 2.38 to 2.63 and 2 at 3.09 Å)", "B1 and B2": "3 O at 1.37 to 1.39 Å", "O1": "2 Ca at 2.27 Å and 2 Ac at 2.38 and 2.40 Å", "O2": "1 B at 1.38 Å, 2 Ac at 2.53 and 2.63 Å and 2 Ca at 2.94 Å", "O3": "1 B at 1.38 Å, 3 Ca (1 at 2.38, 1 at 2.46 and 1 at 2.56 Å) and 1 Ac at 3.09 Å", "O4": "1 B at 1.37 Å and 4 Ca (3 at 2.33 to 2.53 and 1 at 3.10 Å)", "O5": "1 B at 1.38 Å and 3 Ca (1 at 2.33, 1 at 2.38 and 1 at 2.39 Å)", "O6": "1 B at 1.39 Å, 2 Ca at 2.35 and 2.37 Å and 1 Ac at 2.60 Å"}, "shortest_distances_of_other_pairs_Å": {"Ca–B": 2.75, "Ac–B": 3.21, "Ca–Ca": 3.61, "Ac–Ac": 3.67, "Ca–Ac": 3.84}, "lowest_mixture_of_other_formulas": [{"formula": "Ca3Ac3(BO3)5", "space_group": "P6_3mc", "share_of_atoms": 0.481, "formation_energy_eV_per_atom": -3.284, "structure_is_by_analogy": true}, {"formula": "Ca3(BO3)2", "space_group": "R-3c", "share_of_atoms": 0.407, "formation_energy_eV_per_atom": -3.146, "structure_is_from": "the Materials Project"}, {"formula": "CaO", "space_group": "Fm-3m", "share_of_atoms": 0.111, "formation_energy_eV_per_atom": -3.219, "structure_is_from": "the Materials Project"}], "energy_above_that_mixture_meV_per_atom": 22}, "notes_on_the_results": {"notes": ["Through its 6 O, Ca1 shares edges with 5 Ca and 2 Ac, and corners with 2 Ca (Ca–O–Ca 109 to 120°) and 5 B. Through its 8 O, Ca2 shares edges with 5 Ca, 2 Ac and 3 B, and corners with 6 Ca, 1 Ac and 2 B. Through its 8 O, Ac shares edges with 8 Ca, 2 Ac and 2 B, and corners with 2 Ca and 2 B. Through its 3 O, B1 shares edges with 2 Ca, and corners with 4 Ca and 2 Ac. Through its 3 O, B2 shares edges with 2 Ca and 1 Ac, and corners with 5 Ca.", "The relaxed crystal is itself among the listed phases, one built by analogy with a form of Ca₄LaB₃O₁₀.", "No moments survive from a start with parallel spins.", "The band gap is direct, at Γ."]}, "run_times": {"relaxation_and_ground_state": ["The learned potential PET-MAD, first guess at the structure, which DFT may not use (18 atoms): 19 s on 4 vCPUs (AMD EPYC).", "r²SCAN single point, 2 runs (18 atoms): 22 s (24 k-points) and 88 s (40 k-points, spin-polarised) on 4 vCPUs (Intel Xeon).", "r²SCAN single point (18 atoms, 180 k-points): 15 s on 16 vCPUs (AMD EPYC).", "r²SCAN relaxation (18 atoms, 40 k-points, 8 steps): 62 s on 16 vCPUs (Intel Xeon).", "r²SCAN single point with band energies (18 atoms, 40 k-points, bands at 94 k-points): 17 s on 16 vCPUs (AMD EPYC).", "r²SCAN single point with band energies (18 atoms, 40 k-points, bands at 5 k-points): 29 s on 4 vCPUs (Intel Xeon).", "r²SCAN+SOC single point with band energies (18 atoms, 24 k-points, bands at 9 k-points): 86 s on 16 vCPUs (Intel Xeon).", "Together these used 59 vCPU-minutes."]}}